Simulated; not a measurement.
{"formula": "LaMg4Ni2", "space_group": "Cmmm", "property": "orbital make-up of the electronic states", "method": {"name": "r²SCAN, with Löwdin's projections of the states", "program": "our DFT code", "known_error": "In our tests on 61 crystals, our DFT code and VASP agreed within 0.05 eV on a centre and 1 point on a share nine times in ten, but another choice of orbitals often changes a share by 10 to 60% of itself, and typically moves a centre by 0.1 eV, or by 0.3 for an early metal's d and 0.7 for a metal's p."}, "notes": ["Our DFT code projects the states on free atoms' orbitals, made orthogonal by Löwdin's method, and our own script averages over energy, so counts and shares are approximate.", "A shell's centre is the mean energy of the middle 80% of its filled states, over all its element's atoms, and its marks are the means around their 10% and 90% points. Its count includes its share of the bonds, so a formally empty shell has one too.", "Energies are from the Fermi level, and states are counted down to −12 eV, or −17 for La 5d. A shell may have gaps between its marks, so its centre is a mean and needn't be a level. Weight in a distant band can pull a mark far out, and the centre too.", "Densities of states are of both spins, and are converged to about 5%, except beside narrow peaks and in dips. Those at the Fermi level are averaged over about 0.1 eV, so beside a steep edge they take in its tail.", "The d shell of La is wide enough to take in part of the neighbours' states, so its weight in the filled states and at the Fermi level can be too high.", "The f shell of La is empty in the free atom, so its count is mixed in from other states, and its weight in the filled states and at the Fermi level depends much on the projection."], "caution": "Some of these results are doubtful; see the notes after them.", "values": {"filled_shells": {"La 5d": {"electrons_per_atom": 2.5, "centre_eV": -2.07, "lower_mark_eV": -3.9, "upper_mark_eV": -0.3}, "La 4f": {"electrons_per_atom": 0.2, "centre_eV": -1.43, "lower_mark_eV": -2.5, "upper_mark_eV": -0.3}, "Ni 3d": {"electrons_per_atom": 9.0, "centre_eV": -1.67, "lower_mark_eV": -2.4, "upper_mark_eV": -0.9}}, "states_at_the_fermi_level_per_eV_per_atom": 0.59, "mean_states_per_eV_per_atom_in_ranges_from_the_fermi_level": {"−1.5 to 0 eV": 1.03, "−0.3 to 0 eV": 0.6, "0 to 0.3 eV": 0.63, "0 to 1.5 eV": 0.62}, "shares_at_the_fermi_level_percent": {"Ni 3d": 26, "La 5d": 22, "La 4f": 2, "the rest": 50}, "states_at_the_fermi_level_per_eV_per_atom_of_its_element": {"La 5d": 0.93, "La 4f": 0.082, "Ni 3d": 0.54}}, "structure": {"cell": {"a": 4.211, "b": 16.214, "c": 4.187}, "sites": [["La", "2a", 0, 0, 0], ["Mg", "4i", 0, 0.3255, 0], ["Mg", "4j", 0, 0.1746, 0.5], ["Ni", "4j", 0, 0.4283, 0.5]], "relaxed_in": "r²SCAN", "starting_structure": "a calculated one from the Alexandria database"}, "ground_state": {"method": "r²SCAN", "program": "our DFT code", "energy_above_hull_meV_per_atom": 61, "magnetic_order": "none"}, "notes_on_the_results": {"notes": ["Within 1.5 eV of the Fermi level the density of states, per eV and atom and averaged over about 0.1 eV, is highest (2.93) at −1.20 eV. It stays above half of that from −1.78 to −1.07 eV, which reaches beyond those 1.5 eV. Within 1.5 eV of the Fermi level it is lowest (0.46) at −0.80 eV.", "The rest of the states lies in shells that aren't named, such as most elements' outer s, or in no orbital, as between the atoms. At the Fermi level it is so large that the named shells are a poor description. Most metals' empty p shells aren't projected on, so their neighbours' counts and shares take in part of that weight.", "The remaining notes are on the crystal's structure and ground state.", "Another structure of this formula, one from Alexandria in space group P4_2/mnm, lies 13 meV per atom below the crystal."]}, "run_times": {"this_property": ["Our DFT code, r²SCAN single point with density of states (7 atoms, 9×9×9 k-mesh, 16×16×16 k-mesh for the density of states): 13 s on 16 vCPUs (AMD EPYC)."]}}